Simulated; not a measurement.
{"formula": "MnAlF5", "space_group": "Cmcm", "property": "pair of antisites", "of": {"defect": "Al and Mn on each other's sites", "charge": 0}, "method": {"name": "r²SCAN+U (U = 1.7 eV on Mn) supercell, relaxed in a fixed cell", "program": "dft", "known_error": "It wasn't checked against measurement; in our tests larger cells changed it by up to 0.52 eV, and may change it by more where the two atoms aren't neighbours or leave their sites."}, "notes": ["Two nearby atoms of unlike elements, from among Al and Mn, were exchanged in an antiferromagnetic supercell of 84 atoms that repeats every 10.2 Å, and all atoms were relaxed in the fixed cell.", "Only the neutral defect was calculated, though in a crystal with a gap a charged one may cost less.", "The remaining notes are on the crystal's structure and ground state.", "In our tests on five chlorides and bromides, the gap in r²SCAN with a U was up to 1.5 eV too narrow. We have tested no fluoride, whose gap may be several eV too narrow.", "r²SCAN+U can choose the wrong magnetic order, or give one to a crystal that really has none."], "caution": "Some of these results are doubtful; see the notes after them.", "values": {"energy_to_exchange_two_nearby_atoms_eV": 1.59}, "structure": {"cell": {"a": 3.59, "b": 9.897, "c": 9.52}, "sites": [["Mn", "4a", 0, 0, 0], ["Al", "4c", 0, 0.2952, 0.25], ["F", "4c", 0, 0.8079, 0.25], ["F", "8f", 0, 0.1712, 0.1165], ["F", "8f", 0, 0.4279, 0.1154]], "relaxed_in": "r²SCAN+U (U = 1.7 eV on Mn)", "starting_structure": "a measured one from the Crystallography Open Database"}, "ground_state": {"method": "r²SCAN+U", "program": "dft", "energy_above_hull_meV_per_atom": 12, "magnetic_order": "antiferromagnetic"}, "notes_on_the_results": {"notes": ["The cheapest pair is Al–Mn (3.77 Å), whose exchange takes 1.59 eV.", "The mean distance to the atoms that were nearest to each site goes from 1.80 to 2.07 Å with Mn on Al's site (6 F, which end at 1.98 to 2.14 Å) and from 2.16 to 1.84 Å with Al on Mn's site (6 F, which end at 1.72 to 1.90 Å). The distances that shorten by 0.4 Å or more, to under 3.6 Å, are 2 F–Mn from 3.05 to 2.34 Å, 2 F–Mn from 3.05 to 2.46 Å, 7 F–F from 3.01 to 2.56 Å, 2 F–F from 3.59 to 2.76 Å, 5 F–F from 3.53 to 3.03 Å, 2 F–F from 3.81 to 3.39 Å and 5 more, which may include new bonds.", "The exchanged atoms' moments: Mn +4.1 μB, against +4.2 on its own site. Each is counted in a sphere whose size follows the atom's shortest bond, so part of a change can come from that. The crystal's gap in r²SCAN+U is 4.90 eV, and the swap leaves 1.0 electrons in it, about 0.7 eV above the valence band, and 1.0 electrons in it, about 1.1 eV above the valence band. Further filled levels lie up to about 0.2 eV above the valence band.", "With a U, electrons can settle in several states. Those beside the swap weren't fully searched, and no start moved an electron between atoms, so a lower state may have been missed.", "The swap is set against the supercell relaxed without it, which lies 0.04 eV under the undistorted crystal. A learned potential (PET-OMat) finds the crystal itself ready to distort, as DFT does, so DFT started from the undistorted crystal. Other minima weren't looked for, and one may be lower. Also relaxed: Al–Mn (3.60 Å), 0.02 eV higher."]}, "run_times": {"this_property": ["The learned potential PET-OMat, relaxations of a supercell with an antisite pair (84 atoms, 2 defect positions): 58 s on 16 vCPUs (Intel Xeon).", "r²SCAN+U relaxation in a fixed cell, 3 runs (84 atoms, 8 k-points, spin-polarised): from 45 s (6 steps) to 2.7 min (9 steps) on 16 vCPUs, summing to 5.5 min.", "r²SCAN+U single point, 5 runs (84 atoms, spin-polarised): from 24 s (8 k-points) to 6.5 min (3×3×3 k-mesh) on 16 vCPUs, summing to 13 min.", "r²SCAN+U single point, 2 runs (28 atoms, spin-polarised): 11 s (24 k-points) and 29 s (81 k-points) on 4 vCPUs (AMD EPYC 9R45).", "Together these used 5.1 vCPU-hours.", "Its runs, timed or not, include those on the perfect crystal."]}}